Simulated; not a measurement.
{"formula": "CaMg4Au2", "space_group": "P4_2/mnm", "property": "Bader charges", "method": {"name": "r²SCAN, with Bader's analysis of the density", "program": "our DFT code", "known_error": "In our tests on over 100 crystals, our DFT code's and VASP's mean charges of an element differed by 0.01 e in the median, and by about 0.3 e at most, in perchlorates, where our DFT code's match a calculation with all the electrons."}, "notes": ["A Bader charge is not an oxidation state: in a salt it's usually smaller, and in an alloy it also counts how the atoms share the space.", "Our own script averages the atoms' charges, and gives any maximum of the density on a bond between two like atoms of a non-metal or metalloid to those atoms.", "Electrons between the atoms, as in an electride, count as an atom's unless the density has a maximum there.", "The values leave out spin–orbit coupling."], "values": {"mean_charges_e": {"Ca": 1.44, "Mg": 1.3, "Au": -3.33}, "mean_basin_volumes_Å3": {"Ca": 15.8, "Mg": 9.0, "Au": 50.8}}, "structure": {"cell": {"a": 8.31, "c": 4.445}, "sites": [["Ca", "2a", 0, 0, 0], ["Mg", "8i", 0.1627, 0.5882, 0], ["Au", "4f", 0.2777, 0.2777, 0]], "relaxed_in": "r²SCAN", "starting_structure": "a calculated one from the Alexandria database"}, "ground_state": {"method": "r²SCAN", "program": "our DFT code", "energy_above_hull_meV_per_atom": 19, "magnetic_order": "none"}, "run_times": {"this_property": ["Our DFT code, r²SCAN single point with Bader charges (14 atoms, 300 k-points): 51 s on 4 vCPUs (Intel Xeon)."]}}